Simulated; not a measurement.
{"formula": "Th3PN3", "space_group": "R-3", "property": "effective masses", "method": {"name": "r²SCAN without spin–orbit coupling or phonons, as the bare bands' conductivity masses, averaged over each edge's carriers at 300 K", "program": "The DFT code and BoltzTraP2 26.3.1", "known_error": "We have no test on the bands of thorium, whose masses depend strongly on the functional."}, "notes": ["A carrier's mass is the harmonic mean over directions.", "The distance to the next band is the least at one k-point, among the states within 0.1 eV of the edge.", "In reality an actinide's 5f bands are much changed by spin–orbit coupling and by correlation, which are left out, so the figures for any edge that is made of them are only a rough guide.", "Coordinates of k are in the reciprocal axes of the conventional cell."], "caution": "Some of these results are doubtful; see the notes after them.", "structure": {"cell": {"a": 6.986, "c": 21.035}, "sites": [["Th", "18f", 0.0036, 0.3545, 0.4028], ["P", "6c", 0, 0, 0.1668], ["N", "18f", 0.0087, 0.3213, 0.6231]], "relaxed_in": "r²SCAN", "starting_structure": "a calculated one from the Alexandria database"}, "values": {"electron_mass_mₑ": 0.5, "electron_masses_by_direction_mₑ": {"in the ab plane": 0.53, "along c": 0.44}, "electron_density_of_states_mass_mₑ": 0.46, "effective_density_of_conduction_states_at_300_K_per_cm3": 7.9e+18, "conduction_bottom_at": "Γ", "distance_to_the_next_conduction_band_eV": 0.66, "hole_mass_mₑ": 1.3, "hole_masses_by_direction_mₑ": {"in the ab plane": 2.7, "along c": 0.64}, "hole_density_of_states_mass_mₑ": 4.8, "effective_density_of_valence_states_at_300_K_per_cm3": 2.6e+20, "valence_top_at": "near k = (0.21, −0.07, 0.45)", "distance_to_the_next_valence_band_eV": 0.0}, "ground_state": {"method": "r²SCAN", "program": "dft", "energy_above_hull_meV_per_atom": 22, "magnetic_order": "none"}, "notes_on_the_results": {"notes": ["The gap of these bands, 0.68 eV, is well under HSE06's with spin–orbit coupling, 1.13, so their edges may be other states than the real ones, or have other shapes.", "The remaining notes are on the crystal's structure and ground state.", "At its size, the gap in r²SCAN is typically 20 to 40% too narrow, by our tests, and can be under half the real one."]}, "run_times": {"this_property": ["r²SCAN single point with band energies, 6 runs (14 atoms, 98 k-points): from 6 s (bands at 36 k-points) to 24 s (bands at 320 k-points) on 16 vCPUs (AMD EPYC), summing to 1.8 min.", "r²SCAN single point with band energies (14 atoms, 98 k-points, bands at 1 k-point): 11 s on 4 vCPUs (Intel Xeon).", "BoltzTraP2, band interpolation and Boltzmann transport (14 atoms, 7 bands, 653 irreducible k-points): 17 s on 4 vCPUs (Intel Xeon).", "Together these used 31 vCPU-minutes."]}}